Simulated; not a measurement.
{"formula": "Ca3Cd3PdO8", "space_group": "R-3m", "property": "orbital make-up of the electronic states", "method": {"name": "r²SCAN, with Löwdin's projections of the states", "program": "our DFT code", "known_error": "In our tests on 61 crystals, our DFT code and VASP agreed within 0.05 eV on a centre and 1 point on a share nine times in ten, but another choice of orbitals often changes a share by 10 to 60% of itself, and typically moves a centre by 0.1 eV, or by 0.3 for an early metal's d and 0.7 for a metal's p."}, "notes": ["Our DFT code projects the states on free atoms' orbitals, made orthogonal by Löwdin's method, and our own script averages over energy, so counts and shares are approximate.", "A shell's centre is the mean energy of the middle 80% of its filled states, over all its element's atoms, and its marks are the means around their 10% and 90% points. Its count includes its share of the bonds, so a formally empty shell has one too.", "What a shell has below the lowest energy that is counted, as in the 2s bands of N, O and F, is left out, so its count can be short.", "In our tests against measurement (in arXiv:1505.05245 and arXiv:2007.11150), r²SCAN put the d states of Zn and Cd 1.6 to 3.2 eV too high.", "Energies are from the valence-band top, and states are counted down to −12 eV, or −17 for Cd 4d. A shell may have gaps between its marks, so its centre is a mean and needn't be a level. Weight in a distant band can pull a mark far out, and the centre too.", "The shares of the highest filled and the lowest empty state are means over any states that are degenerate with them. Those within 0.3 eV can differ, since a flatter band nearby can outweigh that state.", "The rest of the states lies in shells that aren't named, such as most elements' outer s, or in no orbital, as between the atoms. Most metals' empty p shells aren't projected on, so their neighbours' counts and shares take in part of that weight.", "The empty d shell of Ca is projected on for the shares, and not for the counts.", "The d shell of Ca is wide enough to take in part of the neighbours' states, so its weight in the filled states can be too high.", "The remaining notes are on the crystal's structure and ground state.", "The gap of an oxide of Zn, Cd, In or tetravalent Sn in r²SCAN is often half the real one."], "values": {"filled_shells": {"Cd 4d": {"electrons_per_atom": 9.9, "centre_eV": -6.66, "lower_mark_eV": -6.9, "upper_mark_eV": -5.3}, "Pd 4d": {"electrons_per_atom": 7.9, "centre_eV": -3.37, "lower_mark_eV": -4.9, "upper_mark_eV": -0.4}, "O 2p": {"electrons_per_atom": 5.2, "centre_eV": -2.08, "lower_mark_eV": -4.7, "upper_mark_eV": -0.5}}, "shares_within_0.3_eV_of_the_valence_band_top_percent": {"O 2p": 70, "Pd 4d": 21, "Cd 4d": 4, "Ca 3d": 1, "the rest": 4}, "shares_within_0.3_eV_of_the_conduction_band_bottom_percent": {"O 2p": 42, "Pd 4d": 40, "Ca 3d": 5, "the rest": 13}, "shares_of_the_highest_filled_state_percent": {"O 2p": 75, "Pd 4d": 17, "Cd 4d": 5, "the rest": 3}, "shares_of_the_lowest_empty_state_percent": {"Pd 4d": 41, "O 2p": 38, "Ca 3d": 7, "the rest": 15}}, "structure": {"cell": {"a": 6.664, "c": 16.016}, "sites": [["Ca", "9d", 0.5, 0, 0.5], ["Cd", "9e", 0.5, 0, 0], ["Pd", "3a", 0, 0, 0], ["O", "6c", 0, 0, 0.2487], ["O", "18h", 0.1457, 0.8543, 0.0722]], "relaxed_in": "r²SCAN", "starting_structure": "a calculated one from the Alexandria database"}, "ground_state": {"method": "r²SCAN", "program": "our DFT code", "energy_above_hull_meV_per_atom": 0, "magnetic_order": "none"}, "run_times": {"this_property": ["Our DFT code, r²SCAN single point with density of states, 2 runs (15 atoms, 5×5×5 k-mesh, 10×10×10 k-mesh for the density of states): 14 to 20 s each on 16 vCPUs (AMD EPYC).", "Of these, the runs added for the analysis of the shells (methods run: r²SCAN) used 5.3 vCPU-minutes.", "Of these, the runs added for the analysis of the band edges (methods run: r²SCAN) used 3.7 vCPU-minutes.", "A calculation may also rest on runs that weren't added for it."]}}